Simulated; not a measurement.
{"formula": "Mg7Si4O14(OH)2", "space_group": "C2", "property": "the thermal expansion, the Grüneisen parameter, and the volume and bulk modulus when warm", "method": {"name": "quasi-harmonic phonons, starting from the crystal as relaxed in r²SCAN", "program": "The DFT code; the learned potential PET-OMAD; the learned potential PET-MAD; the learned potential PET-OMat", "settings": {"functional": "r2SCAN", "axes": false}, "run_in": "r²SCAN", "by_quantity": ["bulk modulus: r²SCAN, Reuss's bound at 300 K", "Grüneisen parameter: r²SCAN, quasi-harmonic to first order, at 300 K", "heat capacity: r²SCAN, quasi-harmonic to first order, at constant pressure, with the electrons' part, if any, at 300 K", "linear thermal expansion: r²SCAN, quasi-harmonic to first order, at 300 K; a mean over directions", "mean linear thermal expansion: r²SCAN, quasi-harmonic to first order; a mean over directions"], "in_general": "Phonons at a few wavevectors are calculated with the crystal pulled and pushed, after relaxing it in the chosen functional. Grüneisen's relation gives the expansion, at the volume of 0 K. Further anharmonicity and magnetic disorder are left out. For 50 simple crystals at 300 K, PBEsol and r²SCAN were typically 5–10% off measurement, and one time in ten a quarter off (Adachi, 2009; Corruccini and Gniewek, 1961; others). The DFT code gives the forces and stresses. Our own scripts take the compliance and the phonons by finite differences, and sum over the modes. Learned potentials, on structures that they relaxed, usually guide the choice of wavevectors and swelling.", "caveats": ["Learned potentials only chose its wavevectors and screened its stability.", "This first-order formula was chosen here over the full quasi-harmonic one because it matched measured expansions better, and this crystal may have been among those compared.", "Real hydrous wadsleyite has its Mg vacancies mostly on one site, at random, with H on the O beside them. This is an ordered model of it."]}, "caution": "Some of these results are doubtful; see the notes after them.", "structure": {"cell": {"a": 10.192, "b": 11.598, "c": 5.668, "beta": 126.4}, "sites": [["Mg", "2a", 0, 0, 0], ["Mg", "2a", 0, 0.269, 0], ["Mg", "2b", 0, -0.0079, 0.5], ["Mg", "4c", 0.2211, 0.6344, 0.98], ["Mg", "4c", 0.2279, 0.3785, -0.0504], ["H", "4c", 0.0669, 0.1689, 0.4108], ["Si", "4c", 0.1371, 0.5054, 0.382], ["Si", "4c", 0.1341, 0.7612, 0.3888], ["O", "4c", 0.0106, 0.4004, 0.2515], ["O", "4c", 0.0044, 0.869, 0.2533], ["O", "4c", 0.0184, 0.1287, 0.7683], ["O", "4c", 0.0346, 0.6329, 0.2873], ["O", "4c", 0.2489, 0.5073, 0.2595], ["O", "4c", 0.2511, 0.509, 0.7432], ["O", "4c", 0.2414, 0.7544, 0.2642], ["O", "4c", 0.2475, 0.7599, 0.7493]], "relaxed_in": "r²SCAN", "starting_structure": "a guess, made by putting two H in place of one Mg in eight in wadsleyite from the Crystallography Open Database"}, "values": {"mean_linear_thermal_expansion_at_300_K_by_r²SCAN_in_10⁻⁶/K": 8.4, "mean_linear_thermal_expansion_from_300_to_1000_K_by_r²SCAN_in_10⁻⁶/K": 10.6, "mean_Grüneisen_parameter_at_300_K_by_r²SCAN": 1.25, "thermal_pressure_coefficient_at_300_K_by_r²SCAN_in_MPa/K": 3.53, "Reuss_bulk_modulus_at_300_K_by_r²SCAN_in_GPa": "137.6 (and 146.0 at 0 K without vibrations)", "heat_capacity_at_constant_pressure_at_300_K_by_r²SCAN_in_J/(K·mol_of_atoms)": 16.1, "volume_at_300_K_with_vibrations_by_r²SCAN_in_Å³_per_atom": "9.43 (and 9.30 without them)", "mean_linear_thermal_expansion_at_300_K_in_the_full_quasi-harmonic_approximation_by_r²SCAN_in_10⁻⁶/K": 8.7, "share_of_the_positive_part_of_the_expansion_at_300_K_that_modes_with_a_negative_Grüneisen_parameter_cancel_by_r²SCAN_in_%": 0}, "notes_on_the_results": {"notes": ["Thermal expansion, quasi-harmonic to first order, in the DFT code with r²SCAN. The phonons are frozen waves at one special wavevector, in a supercell of 58 atoms, with the crystal pulled and pushed by up to 0.8%. The wavevectors were chosen by the learned potentials PET-OMAD and PET-MAD, which give 9.3 and 9.0 × 10⁻⁶/K for the mean coefficient, on structures that the potentials relaxed and DFT didn't. In our tests on smaller cells such a set typically missed a denser one's mean coefficient by 1%, and one time in ten by 4%.", "At 300 K the mean linear coefficient is 8.4 × 10⁻⁶/K. The mean coefficient is 2.4 at 100 K, 6.3 at 200 K, 9.6 at 400 K, 10.3 at 500 K, 11.0 at 700 K, 11.4 at 1000 K and 11.6 at 1300 K, and averages 10.6 from 300 to 1000 K. The modes and the stiffness are kept as at 0 K, so a real crystal's coefficient usually rises further when hot.", "At 300 K the coefficient is the mean Grüneisen parameter, 1.25, times the heat capacity, 2.82 J/(K cm³), over three times the bulk modulus, 139.9 GPa by Reuss's bound, all at the volume that zero-point motion gives at 0 K. The first two multiply to the thermal pressure coefficient, by which the pressure rises at fixed volume: 3.53 MPa/K. The full quasi-harmonic approximation, which lets the crystal soften as it swells and here, as a simplification, takes each frequency as a straight line in the strain, gives 8.7 × 10⁻⁶/K, and in insulators tends to overshoot.", "The lowest third of the modes, at 248 cm⁻¹ on average and with 46% of their kinetic energy on O, have a Grüneisen parameter of 1.40, and add 4.4 × 10⁻⁶/K to the mean coefficient. For the middle third (429 cm⁻¹, 62% on O) those are 1.28 and 3.2, and for the highest (991 cm⁻¹, 57% on O) 0.77 and 0.9. In our test, a finer set of wavevectors typically moved such a parameter by under 0.1, but by up to 0.4, and a frequency by up to 6%. Modes with a negative Grüneisen parameter cancel under 1% of what the rest adds.", "Zero-point motion changes the static crystal's volume by +1.02%, and warming to 300 K by a further +0.38%, which makes 9.43 Å³ per atom. That takes the bulk modulus from the static crystal's 146.0 GPa to 137.6. The heat capacity at 300 K is 15.9 J/(K·mol of atoms) at constant volume, and 16.1 at constant pressure.", "The calculated modes' frequencies follow, in cm⁻¹ at the volume of 0 K, with each one's Grüneisen parameter under an even pressure in brackets. At the zone-boundary point q = (1, 0, 0) ≡ (0, 1, 0): 124 (1.58), 137 (1.72), 140 (1.84), 160 (1.19), 167 (1.21), 169 (1.31), 191 (0.79), 206 (0.72), 210 (2.20), 219 (1.26), 229 (1.51), 238 (1.99), 244 (1.17), 251 (1.29), 252 (0.59), 261 (1.08), 264 (1.21), 272 (1.57), 278 (1.43), 293 (1.66), 295 (1.04), 306 (1.87), 311 (1.92), 313 (1.06), 322 (1.70), 326 (1.17), 326 (1.11), 335 (2.01), 341 (1.62), 342 (1.36), 347 (2.06), 350 (1.63), 350 (1.39), 364 (1.73), 365 (1.34), 378 (1.33), 384 (1.22), 391 (1.42), 393 (1.20), 396 (1.35), 404 (1.36), 412 (1.29), 413 (1.35), 423 (1.31), 425 (1.40), 426 (1.55), 437 (1.53), 445 (1.05), 464 (0.97), 470 (0.85), 470 (1.35), 487 (0.94), 498 (1.06), 504 (0.91), 507 (1.03), 518 (1.03), 527 (0.75), 543 (0.88), 543 (0.82), 550 (0.77), 558 (0.63), 587 (0.62), 589 (0.70), 604 (0.61), 605 (0.73), 699 (0.92), 699 (0.78), 755 (0.96), 787 (0.89), 832 (0.91), 835 (0.77), 847 (0.75), 852 (0.85), 853 (0.77), 863 (0.72), 865 (0.75), 880 (0.92), 897 (0.85), 936 (0.72), 943 (0.65), 956 (0.65), 1000 (0.79), 1041 (0.73), 1055 (0.87), 1129 (0.92), 3494 (−0.39), 3494 (−0.40). Here q is in the reciprocal axes of the conventional cell. After ≡ comes the shortest equivalent wavevector.", "In DFT the crystal is stable at the wavevectors that were calculated, near the volume that zero-point motion gives it, and hasn't been tested elsewhere. It is stable throughout the zone in the learned potentials PET-OMAD, PET-MAD and PET-OMat, on structures that the potentials relaxed and DFT didn't. Left out are defects, melting and other changes of phase, and any anharmonicity beyond the modes' shift with strain."], "on_the_method": {"caveats": ["The wavevectors were chosen by the learned potentials PET-OMAD and PET-MAD, which give 9.3 and 9.0 × 10⁻⁶/K for the mean coefficient, on structures that the potentials relaxed and DFT didn't. In our tests on smaller cells such a set typically missed a denser one's mean coefficient by 1%, and one time in ten by 4%.", "For the middle third (429 cm⁻¹, 62% on O) those are 1.28 and 3.2, and for the highest (991 cm⁻¹, 57% on O) 0.77 and 0.9. In our test, a finer set of wavevectors typically moved such a parameter by under 0.1, but by up to 0.4, and a frequency by up to 6%."]}}, "run_times": {"this_calculation": ["The learned potential PET-OMAD, relaxation, and quasi-harmonic phonons in supercells (29-atom unit cell): 7.1 min on 4 vCPUs (AMD EPYC).", "The learned potential PET-MAD, relaxation, and quasi-harmonic phonons in supercells (29-atom unit cell): 7.7 min on 4 vCPUs (AMD EPYC).", "The learned potential PET-OMat, relaxation, and quasi-harmonic phonons in supercells (29-atom unit cell): 7.0 min on 4 vCPUs (AMD EPYC).", "r²SCAN single point, 186 runs: from 7 s (29 atoms, 90 k-points) to 39 s (58 atoms, 16 k-points) on 16 vCPUs, summing to 41 min.", "Together these used 12 vCPU-hours."]}}